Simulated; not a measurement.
{"formula": "RbCo2MnBr8", "space_group": "R-3", "property": "band gap", "method": {"name": "HSE06, without phonons or spin–orbit coupling", "program": "dft", "known_error": "In our tests HSE06 and r²SCAN disagreed on which magnets are half-metals, as on Co₂MnSi and Co₂FeSi, and we have no test of one spin's gap against measurement."}, "notes": ["HSE06 exaggerates a metal's splitting of the spins, and can make a half-metal of one that really has no such gap, or no moments.", "The calculation keeps the crystal's symmetry, so it could miss a gap that needs orbitals or charges to order, or atoms to pair.", "The remaining notes are on the crystal's structure and ground state.", "r²SCAN+U+rVV10 can choose the wrong magnetic order, or give one to a crystal that really has none."], "caution": "The crystal's structure or ground state is in some doubt; see the notes after the results.", "structure": {"cell": {"a": 6.533, "c": 28.152}, "sites": [["Rb", "3a", 0, 0, 0], ["Co", "6c", 0, 0, 0.2449], ["Mn", "3b", 0, 0, 0.5], ["Br", "6c", 0, 0, 0.3288], ["Br", "18f", 0.024, 0.3369, 0.5546]], "relaxed_in": "r²SCAN+U+rVV10 (U = 2.3 eV on Co and 1.7 eV on Mn)", "starting_structure": "a calculated one from the Alexandria database"}, "values": {"band_gap_eV": 0.0, "gap_of_one_spin_eV": 4.54, "sizes_of_the_largest_moments_within_atomic_spheres_μB": {"Mn": 4.34, "Co": 2.62, "Br": 0.14}}, "ground_state": {"method": "r²SCAN+U+rVV10", "program": "dft", "energy_above_hull_meV_per_atom": 87, "band_gap_eV": 0.0, "magnetic_order": "ferrimagnetic"}, "notes_on_the_results": {"notes": ["It is a half-metal in HSE06: the majority spin has a gap of 4.54 eV, with the Fermi level about 0.3 eV above the gap's lower edge.", "In r²SCAN+U+rVV10 it is a half-metal too.", "The remaining notes are on the crystal's structure and ground state.", "The ground state's Fermi level lies about 0.2 eV below a gap of about 2.6 eV, with 1 hole between them for every 12 atoms.", "The crystal comes out as a metal with its U, which suits insulators: a U favours moments, and an order of charges or orbitals that would open a gap can be missed."]}, "run_times": {"this_property": ["HSE06 single point with band energies (12 atoms, 49 k-points, bands at 9 k-points, spin-polarised): 43 s on 16 vCPUs (AMD EPYC).", "HSE06 single point with band energies (12 atoms, 49 k-points, bands at 9 k-points, spin-polarised): 30 s on 32 vCPUs (AMD EPYC).", "PBEsol+U single point, 2 runs (12 atoms, 16 k-points, spin-polarised): 4 s each on 4 vCPUs (AMD EPYC).", "PBEsol+U search for the lowest filling of the orbitals (12 atoms, 16 k-points, spin-polarised, light settings): 8 s on 4 vCPUs (AMD EPYC).", "Together these used 29 vCPU-minutes."]}}